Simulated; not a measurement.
{"formula": "Cr2FeNi", "space_group": "Pmmm", "property": "electric field gradients and quadrupole couplings", "method": {"name": "r²SCAN", "program": "our DFT code", "known_error": "In our tests on 74 crystals, none a known magnet or with a U, 83 quadrupole couplings lay typically 10% from the measured ones, but small ones can be far off, and in four salts with nearly degenerate d orbitals Fe's Mössbauer splittings were mostly 1.6 to 3 times too large."}, "notes": ["The gradients are for atoms at rest. Vzz is the tensor's principal value of largest size. A coupling is the size of eQVzz/h, for the isotope's tabulated quadrupole moment Q (Stone, IAEA, INDC(NDS)-0833, 2021). A site's number counts its element's sites in the structure's order.", "The gradient at Ni is less sure than the known error says. In our repeats of gradients over 0.3 × 10²¹ V/m² that passed our other checks, our DFT code's and VASP's sizes differed by over a quarter at 17 of 48 sites of Ni and 12 of 44 of Ir, against 4% of all others.", "The gradients are those of the magnetic state, whose order, uneven filling of the orbitals or slight distortion can give a site a gradient or an asymmetry that the structure's symmetry forbids. Where it makes a site's atoms differ, the largest is given. An NQR line leaves out the hyperfine field of that order, which would split it.", "The remaining notes are on the crystal's structure and ground state.", "r²SCAN puts the magnetic metals Cr, Fe and Co too low in energy beside many of their compounds, so one that has been made can seem unstable, most of all where that element is among its competing phases.", "r²SCAN can give a metal moments that are too large, or that the real one lacks, and can choose the wrong order.", "r²SCAN's large moments on Cr made several metals' volumes over 5% too large in our tests."], "caution": "Some of these results are doubtful; see the notes after them.", "structure": {"cell": {"a": 3.367, "b": 3.738, "c": 3.943}, "sites": [["Cr", "1a", 0, 0, 0], ["Cr", "1f", 0.5, 0.5, 0], ["Fe", "1d", 0.5, 0, 0.5], ["Ni", "1g", 0, 0.5, 0.5]], "relaxed_in": "r²SCAN", "starting_structure": "a calculated one from the Alexandria database"}, "values": {"sites": {"Cr1": {"Vzz_1e21_V_per_m2": 0.69, "asymmetry": 0.18, "Vzz_axis": "along b", "isotope": "53Cr", "quadrupole_coupling_size_MHz": 2.5, "highest_NQR_line_MHz": 1.26}, "Cr2": {"Vzz_1e21_V_per_m2": -2.57, "asymmetry": 0.24, "Vzz_axis": "along c", "isotope": "53Cr", "quadrupole_coupling_size_MHz": 9.31, "highest_NQR_line_MHz": 4.7}, "Fe": {"Vzz_1e21_V_per_m2": 0.81, "asymmetry": 0.17}, "Ni": {"Vzz_1e21_V_per_m2": -2.64, "asymmetry": 0.26, "isotope": "61Ni", "quadrupole_coupling_size_MHz": 10.3, "highest_NQR_line_MHz": 5.22}}}, "ground_state": {"method": "r²SCAN", "program": "our DFT code", "energy_above_hull_meV_per_atom": 178, "magnetic_order": "ferrimagnetic"}, "notes_on_the_results": {"notes": ["By Löwdin's projections, Cr1's d orbitals hold 5.10 electrons, and dxy + dx²−y² − (dxz + dyz)/2 − dz² is −0.05, with z along the axis of Vzz; Cr2's d orbitals hold 5.19 electrons, and dxy + dx²−y² − (dxz + dyz)/2 − dz² is +0.01, with z along the axis of Vzz. These counts move charge from anions to cations, so they compare only between sites with like neighbours, and to about 0.03 electron. A positive imbalance makes Vzz more positive, but uneven p orbitals, which aren't counted, often outweigh it.", "At Fe and Ni, a coarser mesh of k-points may change the gradient by up to a quarter, or by 0.04 × 10²¹ V/m² where it is small.", "The remaining notes are on the crystal's structure and ground state.", "The crystal's relaxation began in space group P4/mmm with 4 atoms in the primitive cell, and didn't keep that symmetry."]}, "run_times": {"this_property": ["Our DFT code, r²SCAN single point with electric field gradients, 2 runs (4 atoms, spin-polarised): 33 s (7,650 k-points) and 85 s (19,320 k-points) on 16 vCPUs (AMD EPYC).", "Our DFT code, r²SCAN single point (4 atoms, 4,032 k-points, spin-polarised): 28 s on 16 vCPUs (AMD EPYC).", "Together these used 39 vCPU-minutes."]}}